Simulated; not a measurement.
{"formula": "Cs4US5", "space_group": "I4", "property": "effective masses", "method": {"name": "r²SCAN+rVV10 without spin–orbit coupling or phonons, as the bare bands' conductivity masses, averaged over each edge's carriers at 300 K", "program": "The DFT code and BoltzTraP2 26.3.1"}, "notes": ["A carrier's mass is the harmonic mean over directions.", "The distance to the next band is the least at one k-point, among the states within 0.1 eV of the edge.", "A density-of-states mass gives the effective density of states at 300 K, and can lie under the conductivity mass where a band isn't parabolic.", "Values are capped at 50 mₑ. A heavier mass is only rough, and the interpolation's noise can make it far too light.", "In reality an actinide's 5f bands are much changed by spin–orbit coupling and by correlation, which are left out, so the figures for any edge that is made of them are only a rough guide.", "Coordinates of k are in the reciprocal axes of the conventional cell.", "The remaining notes are on the crystal's structure and ground state.", "The gap in r²SCAN+rVV10 is typically 20 to 30% too narrow, by our tests.", "With spin–orbit coupling a gap in r²SCAN+rVV10 is usually too narrow, so it needn't be nearer the real one than the gap without."], "caution": "Some of these results are doubtful; see the notes after them.", "structure": {"cell": {"a": 10.316, "c": 6.714}, "sites": [["Cs", "8c", 0.0794, 0.3113, 0], ["U", "2a", 0, 0, 0.4692], ["S", "2a", 0, 0, 0.0973], ["S", "8c", 0.087, 0.2263, 0.5024]], "relaxed_in": "r²SCAN+rVV10", "starting_structure": "a calculated one from the Open Quantum Materials Database"}, "values": {"electron_mass_mₑ": "over 50", "electron_masses_by_direction_mₑ": {"in the ab plane": "over 50", "along c": "over 50"}, "electron_density_of_states_mass_mₑ": 30, "effective_density_of_conduction_states_at_300_K_per_cm3": 4.1e+21, "conduction_bottom_at": "zone-boundary point k = (1, 0, 0)", "distance_to_the_next_conduction_band_eV": 0.14, "hole_mass_mₑ": 8.7, "hole_masses_by_direction_mₑ": {"in the ab plane": 6.7, "along c": 21}, "hole_density_of_states_mass_mₑ": 7.0, "effective_density_of_valence_states_at_300_K_per_cm3": 4.7e+20, "valence_top_at": "zone-boundary point k = (1, 0, 0)", "distance_to_the_next_valence_band_eV": 0.48}, "ground_state": {"method": "r²SCAN+rVV10", "program": "dft", "energy_above_hull_meV_per_atom": 53, "magnetic_order": "none"}, "notes_on_the_results": {"notes": ["Electrons, whose edge lies at the zone-boundary point k = (1, 0, 0): 910 mₑ in the ab plane and 1000 along c, with a harmonic mean of 940. Their density-of-states mass, with all bands and valleys, is 29.7 mₑ. At the edge's own wavevector, the next band lies 0.29 eV higher. Among the states within 0.1 eV of the edge, that vertical distance falls to about 0.14 eV.", "HSE06 puts the conduction bottom at zone-boundary point k = (0.5, 0.5, 0.5), so the electrons' masses may differ from these.", "The remaining notes are on the crystal's structure and ground state.", "Another structure of this formula, one built by analogy with a form of K₄UO₅, in space group P-1, lies 53 meV per atom below the crystal."], "on_the_method": {"known_error": "We have no test on bands as narrow as its electrons' and holes', whose masses depend strongly on the functional, and whose real carriers often hop as small polarons."}}, "run_times": {"this_property": ["r²SCAN+rVV10 single point with band energies (10 atoms, 32 k-points, bands at 28 k-points): 27 s on 4 vCPUs (Intel Xeon).", "r²SCAN+rVV10 single point with band energies, 3 runs (10 atoms, 32 k-points): from 21 s (bands at 161 k-points) to 36 s (bands at 320 k-points) on 16 vCPUs (Intel Xeon), summing to 93 s.", "BoltzTraP2, band interpolation and Boltzmann transport (10 atoms, 6 bands, 165 irreducible k-points): 3 s on 4 vCPUs (AMD EPYC).", "Together these used 27 vCPU-minutes."]}}